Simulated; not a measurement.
{"formula": "Sr3Zr2O7", "space_group": "I4/mmm", "property": "spin–orbit splittings at the band edges", "method": {"name": "r²SCAN with spin–orbit coupling", "program": "dft", "known_error": "In our tests on 11 semiconductors with no atom heavier than tellurium, r²SCAN's split-off energies were typically 5% under the measured ones (in Carrier and Wei, arXiv:cond-mat/0403409), while its gaps are usually too narrow, and its spin splittings have had only one test against measurement (Sakano et al., arXiv:1205.3005)."}, "notes": ["The bands, and so the gap, were made self-consistent with spin–orbit coupling, with no atom moved.", "The crystal has an inversion, which with time reversal keeps every level twofold, so no band's spins are split.", "Coordinates of k are in the reciprocal axes of the conventional cell.", "The remaining notes are on the crystal's structure and ground state.", "The gap in r²SCAN is typically 20 to 30% too narrow, by our tests."], "values": {"r²SCAN_gap_without_the_coupling_eV": 3.79, "r²SCAN_gap_with_the_coupling_eV": 3.79, "valence_top_at": "zone-boundary point k = (0.5, 0.5, 0)", "conduction_bottom_at": "Γ", "valence_spin_splitting_meV": 0, "valence_spin_splitting_coefficient_α_eV_Å": 0, "conduction_spin_splitting_meV": 0, "conduction_spin_splitting_coefficient_α_eV_Å": 0}, "structure": {"cell": {"a": 4.138, "c": 20.96}, "sites": [["Sr", "2a", 0, 0, 0], ["Sr", "4e", 0, 0, 0.1863], ["Zr", "4e", 0, 0, 0.3999], ["O", "2b", 0, 0, 0.5], ["O", "4e", 0, 0, 0.3007], ["O", "8g", 0, 0.5, 0.0982]], "relaxed_in": "r²SCAN", "starting_structure": "a calculated one from the Materials Project"}, "ground_state": {"method": "r²SCAN", "program": "dft", "energy_above_hull_meV_per_atom": 37, "magnetic_order": "none"}, "notes_on_the_results": {"notes": ["Without the coupling, neither edge is a threefold level that lies clear of the other bands, so no split-off energy is given.", "The remaining notes are on the crystal's structure and ground state.", "Another structure of this formula, one built by analogy in space group Ccce, lies 21 meV per atom below the crystal."]}, "run_times": {"this_property": ["r²SCAN+SOC single point with band energies (12 atoms, 64 k-points, with a search for the band edges): 41 s on 16 vCPUs (AMD EPYC)."]}}